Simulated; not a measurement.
{"formula": "Ba3SrSi2O8", "space_group": "P-3m1", "property": "band gap under pressure", "method": {"name": "r²SCAN, from cells of slightly less and more volume with the shape and atoms relaxed, at 0 K", "program": "dft", "known_error": "In our tests of r²SCAN on nine mostly stiff crystals without moments, the gap's dE/d ln V was on average 1.0 eV from the measured one and its dE/dP 7 meV per GPa, though a soft crystal's error per GPa can be many times that."}, "notes": ["The remaining notes are on the crystal's structure and ground state.", "The gap in r²SCAN is typically 20 to 30% too narrow, by our tests."], "caution": "Some of these results are doubtful; see the notes after them.", "structure": {"cell": {"a": 5.871, "c": 7.515}, "sites": [["Ba", "1a", 0, 0, 0], ["Ba", "2d", "1/3", "2/3", 0.3234], ["Sr", "1b", 0, 0, 0.5], ["Si", "2d", "1/3", "2/3", 0.7869], ["O", "2d", "1/3", "2/3", 1.0009], ["O", "6i", 0.1833, 0.8167, 0.7046]], "relaxed_in": "r²SCAN", "starting_structure": "a calculated one, made by putting other elements into a structure from the Materials Project or the Crystallography Open Database and relaxing it with the learned potential PET-OMat"}, "values": {"gap_slope_with_pressure_meV_per_GPa": null, "gap_slope_with_log_volume_eV": null, "least_direct_gap_slope_with_log_volume_eV": null, "hydrostatic_bulk_modulus_GPa": 81.6}, "ground_state": {"method": "r²SCAN", "program": "dft", "energy_above_hull_meV_per_atom": 43, "band_gap_eV": 5.29, "magnetic_order": "none"}, "notes_on_the_results": {"notes": ["With 2% less and more volume (steps of 0.02 in ln V), and the shape and atoms relaxed, the pressure changes by +1.70 and −1.56 GPa, which is a bulk modulus of 81.6 GPa. Each 1% of volume changes a by 0.34% and c by 0.31%.", "The r²SCAN gap changes by +88 meV when squeezed and by −119 meV when stretched. Those make no single slope. The squeezed side alone gives a dE/d ln V of −4.39 eV and the stretched side −5.94, and neither counts as a result.", "The least direct gap changes by +88 meV when squeezed and by −119 meV when stretched. Those make no single slope. The squeezed side alone gives a dE/d ln V of −4.39 eV and the stretched side −5.94, and neither counts as a result."]}, "run_times": {"this_property": ["r²SCAN relaxation in a fixed cell, 7 runs (14 atoms, 240 k-points): from 7 s (2 steps) to 15 s (6 steps) on 16 vCPUs (AMD EPYC), summing to 66 s.", "r²SCAN single point with band energies, 3 runs (14 atoms, 48 k-points, bands at 35 k-points): 13 to 14 s each on 4 vCPUs (AMD EPYC), summing to 41 s.", "Together these used 20 vCPU-minutes."]}}